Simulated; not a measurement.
{"formula": "Ag2CdSiTeSe3", "space_group": "Cm", "property": "point defect", "of": {"defect": "Cd vacancy"}, "method": {"name": "r²SCAN+rVV10 supercell at one k-point, searched from several starting structures in PBEsol, corrected for its size, and set against HSE06's band edges", "program": "VASP 6.6.1, with our DFT code for the band edges and the permittivity, and pydefect 0.10.1 for the correction"}, "notes": ["Charges from +2 to −2 were calculated, in a supercell of 48 atoms whose images lie 11.1 Å apart. There, at one mean-value k-point, away from Γ, VASP relaxed 26 defect structures with PBEsol, and then, with r²SCAN+rVV10, the best at each charge that the defect held. A relaxation stops, often at its first step in the second functional, once it is predicted to gain under 4 meV more in the first or 8 meV in the second, and that gain is counted. One that runs out of steps may have up to 50 meV left. The size correction (after Kumagai and Oba) uses a static permittivity of 9.7 to 11.2 by axis.", "The remaining notes are on the crystal's structure and ground state.", "r²SCAN+rVV10 puts Cu's and Ag's filled d levels too high, so such a compound's gap is typically 0.6 to 1.1 eV too narrow, and can close."], "caution": "Some of these results are doubtful; see the notes after them.", "structure": {"cell": {"a": 8.453, "b": 8.272, "c": 7.328, "beta": 124.04}, "sites": [["Ag", "4b", 0, 0.2284, 0], ["Cd", "2a", 0.4725, 0, 0.4823], ["Si", "2a", 0.965, 0, 0.4795], ["Te", "2a", 0.3234, 0, 0.7419], ["Se", "2a", 0.8543, 0, 0.7006], ["Se", "4b", 0.3675, 0.2787, 0.2518]], "relaxed_in": "r²SCAN+rVV10", "starting_structure": "a calculated one from the Open Quantum Materials Database"}, "values": {"host_band_gap_eV": 1.21, "stable_charges": [0, -1, -2], "transition_levels": [{"charges": "0/-1", "above_valence_band_eV": 0.28, "below_conduction_band_eV": 0.93}, {"charges": "-1/-2", "above_valence_band_eV": 0.34, "below_conduction_band_eV": 0.87}], "formation_energy_with_fermi_level_at_valence_band_top_eV": {"+2": 1.74, "0": 1.19, "-1": 1.46, "-2": 1.8}, "formation_energy_with_fermi_level_in_mid_gap_eV": 0.59, "growth_for_these_energies": {"favours_the_defect": "most", "chemical_potentials_from_elements_at_0_K_eV": {"Cd": -1.26}, "in_equilibrium_with": ["the phases into which the crystal would decompose, in its place", "elemental Te", "solid Ag₂Te from the Materials Project", "solid Cd₄SiSe₆ from the Materials Project", "solid Ag₈SiSe₆ from Alexandria"]}, "opposite_growth": {"chemical_potentials_from_elements_at_0_K_eV": {"Cd": -0.79}, "in_equilibrium_with": ["the phases into which the crystal would decompose, in its place", "elemental Ag", "solid Ag₂Te from the Materials Project", "solid CdTe from the Materials Project"], "adds_to_formation_energy_eV": 0.47}, "unpaired_electrons": {"0": 0, "-1": 1, "-2": 0}}, "ground_state": {"method": "r²SCAN+rVV10", "program": "our DFT code", "energy_above_hull_meV_per_atom": 62, "magnetic_order": "none"}, "notes_on_the_results": {"notes": ["Aligned by the mean electrostatic potential, HSE06's valence-band top lies 0.34 eV below r²SCAN+rVV10's, and its conduction-band bottom 0.22 eV above r²SCAN+rVV10's, whose gap is 0.65 eV with the supercell's settings. These values leave out spin–orbit coupling, which hardly changes the ground state's gap. Unless it is said below, a deep level stays put while those edges move, so its depth changes by that edge's shift.", "No positive state was found to be stable in the gap (though the crossing (+1/0) lies only 0.17 eV inside the valence band). At a charge of −1 the hole has a wide orbital made of the band's own states, so that hole's energy is counted from the valence-band top, and moves with it from r²SCAN to HSE06.", "At a charge of −2, its 3 nearest Se (at first 2.69 Å away) move about 0.2 Å inwards, and its nearest Te (at first 2.81 Å away) moves about 0.4 Å inwards. At a charge of −1, with one unpaired electron and 58% of the atoms' spin on four Te and three Se, its 3 nearest Se (at first 2.69 Å away) move about 0.2 Å inwards, and its nearest Te (at first 2.81 Å away) moves about 0.4 Å inwards. At a charge of 0, one Te atom nearby moves 1.0 Å towards the site, and then has 1 Si at 2.66 Å, 1 Se at 2.68 Å and 2 Ag at 2.73 to 3.21 Å.", "At a charge of +2 it or the atoms near it can rearrange, but the best such structure that was found misses being stable by 0.55 eV where it comes nearest: one Te atom nearby moves 3.4 Å, into the empty site, and then has 3 Se at 2.62 to 2.77 Å.", "These energies put the crystal 62 meV per atom above its competing phases of other formulas, so it is taken as level with them, which narrows the chemical potentials' range or fixes them.", "The following capture's numbers are only for information, and aren't settled, since a carrier has a wide orbital, which so small a cell confines. At a charge of −1 the defect can capture an electron from the conduction-band bottom, which frees 0.87 eV. The atoms then move, by 1.4 amu^½ Å in mass-weighted distance, and give 0.08 eV to phonons, so the emission peaks at 0.79 eV. Of that relaxation, 0.06 eV is the correction for the cell's size, mostly for the ions' polarisation beyond it. The motion and its forces are only those within the cell. They relax too little within the cell for the phonons' energy to be told from noise, but by a classical estimate the band is 0.15 eV wide at half its height at 300 K. As it came, that energy is 36 meV, for a Huang–Rhys factor of 2.3, which is only for information. The two states' parabolas cross 1.9 eV up, which is the classical barrier to capture without light. Any error in HSE06's gap passes into these energies.", "At a charge of +2 and 0 at least one starting structure didn't settle, or rearranged the whole cell, and is left out. At a charge of 0 or above, the vacancy's holes can bond the anions around it in many ways. So further starting structures brought those anions together, or moved one towards the empty site. The most promising new structures, if any, were also relaxed in r²SCAN+rVV10, and count where it finds them clearly lower. A still lower one isn't ruled out.", "These further numbers aren't settled. At a charge of −1 the search for a trapped hole found one that is bound by 0.62 eV, but only 17% of it lies on its leading atom. The distortion that traps the hole costs 0.13 eV, so that its light would peak at 0.46 eV.", "These numbers aren't settled, and are only for information. With the Fermi level at the valence-band top, the formation energy came out at 1.36 eV at a charge of +1.", "With the Fermi level less than 0.31 eV below the conduction-band bottom its energy is below zero, so it would form until it had pushed the Fermi level back. No growth is in equilibrium with so unstable a crystal. Its own atoms' chemical potentials are on average 0.06 eV higher than those that are used, and one element's may be many times that, which would shift the formation energies, but not the levels.", "The charge −1 is stable by only 0.03 eV, which is within this method's error, so it may not be stable at all. Only the nearest neighbours are listed, so longer bonds may be left out."], "on_the_method": {"known_error": "This sort of defect wasn't checked systematically, but donors' levels deeper than 0.1 eV were 0.4 eV from measured ones on average, and anion vacancies' 0.6 eV; formation energies were 0.5 eV off for Schottky and Frenkel pairs, nearly all in halides, and a like calculation of neutral oxygen vacancies was 0.8 eV off."}}, "run_times": {"this_property": ["Our DFT code, r²SCAN single point, 2 runs (8 atoms): 11 s (45 k-points) and 22 s (180 k-points) on 4 vCPUs (AMD EPYC).", "Our DFT code, r²SCAN single point with band energies (8 atoms, 120 k-points, bands at 195 k-points): 22 s on 16 vCPUs (AMD EPYC).", "Our DFT code, r²SCAN single point with band energies, 2 runs (8 atoms, 120 k-points, bands at 15 k-points): 28 to 32 s each on 4 vCPUs (Intel Xeon).", "Our DFT code, HSE06 single point with band energies (8 atoms, 75 k-points, bands at 1 k-point): 80 s on 16 vCPUs (AMD EPYC).", "Our DFT code, r²SCAN single point with band energies (8 atoms, 100 k-points, bands at 4 k-points): 17 s on 4 vCPUs (AMD EPYC).", "Our DFT code, r²SCAN DFPT Γ-point phonons, permittivity and Born charges with their ground state (8 atoms, 180 k-points, further k-points of its own for the field's response): 2.6 min on 16 vCPUs (AMD EPYC).", "pydefect, finite-size charge corrections, 31 runs: 2 to 3 s each on 4 vCPUs (AMD EPYC), summing to 84 s.", "Its runs, timed or not, include those on the perfect crystal, and any on an element, but not those behind its hull of competing phases."]}}